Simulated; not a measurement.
{"formula": "Fe6O7F5", "space_group": "Pm", "property": "magnetic ordering temperature, exchange couplings and magnons", "method": {"name": "r²SCAN linear response, with a classical Monte Carlo", "program": "The DFT code and UppASD 6.0.2"}, "notes": ["These values belong to the calculated collinear order, which may well not be the real one, and another order would have others.", "The spins are turned slightly, with all the electrons free to relax, and the energy is mapped on E = −Σ J e·e over pairs of unit vectors, so a positive J favours parallel spins.", "The response leaves out the U with which the crystal was relaxed.", "The model leaves out anisotropy, which can hold a collinear order against a small gain.", "The Curie–Weiss temperature is much rougher than an ordering temperature, and can have the wrong sign where couplings compete.", "A coupling's neighbours are the number of such pairs that an atom of its first site has, on average.", "An element's sites are numbered as they come in the structure.", "The remaining notes are on the crystal's structure and ground state.", "In our tests on oxides, the gap in r²SCAN with a U missed measured ones by 0.5 eV on average, and was about as often too wide as too narrow.", "r²SCAN+U can choose the wrong magnetic order, or give one to a crystal that really has none."], "caution": "Some of these results are doubtful; see the notes after them.", "structure": {"cell": {"a": 4.672, "b": 8.958, "c": 4.697, "beta": 93.95}, "sites": [["Fe", "1a", 0, 0, 0], ["Fe", "1b", 0.4524, 0.5, 0.4863], ["Fe", "2c", 0.4066, 0.1756, 0.5153], ["Fe", "2c", 0.9506, 0.3274, 0.9815], ["O", "1a", 0.264, 0, 0.3142], ["O", "2c", 0.1433, 0.1693, 0.8032], ["O", "2c", 0.2484, 0.3457, 0.2975], ["O", "2c", 0.6404, 0.344, 0.6819], ["F", "1a", 0.6493, 0, 0.711], ["F", "1b", 0.1421, 0.5, 0.7965], ["F", "1b", 0.7514, 0.5, 0.1777], ["F", "2c", 0.7545, 0.1663, 0.1916]], "relaxed_in": "r²SCAN+U (U = 2.5 eV on Fe)", "starting_structure": "a calculated one from the Materials Project"}, "values": {"curie_temperature_K": null, "mean_field_temperature_K": 875, "curie_weiss_temperature_K": -1150, "model_keeps_the_order": false, "magnon_bandwidth_meV": null, "mean_spins_with_what_they_induce_μB": {"Fe1": 4.71, "Fe2": 3.88, "Fe3": 4.65, "Fe4": 4.74}, "chief_couplings": [{"pair": "Fe2–Fe3", "distance_Å": 2.92, "neighbours": 2, "spins": "parallel", "J_meV": -26.5}, {"pair": "Fe1–Fe4", "distance_Å": 2.94, "neighbours": 2, "spins": "parallel", "J_meV": -31.7}, {"pair": "Fe4–Fe4", "distance_Å": 3.09, "neighbours": 1, "spins": "parallel", "J_meV": -1.0}, {"pair": "Fe3–Fe3", "distance_Å": 3.15, "neighbours": 1, "spins": "parallel", "J_meV": -25.9}, {"pair": "Fe1–Fe3", "distance_Å": 3.36, "neighbours": 2, "spins": "opposed", "J_meV": -62.0}, {"pair": "Fe1–Fe3", "distance_Å": 3.44, "neighbours": 2, "spins": "opposed", "J_meV": -68.6}, {"pair": "Fe3–Fe4", "distance_Å": 3.44, "neighbours": 1, "spins": "opposed", "J_meV": -72.5}, {"pair": "Fe3–Fe4", "distance_Å": 3.45, "neighbours": 1, "spins": "opposed", "J_meV": -53.3}, {"pair": "Fe3–Fe4", "distance_Å": 3.51, "neighbours": 1, "spins": "opposed", "J_meV": -43.4}, {"pair": "Fe2–Fe4", "distance_Å": 3.53, "neighbours": 2, "spins": "opposed", "J_meV": -14.1}]}, "ground_state": {"method": "r²SCAN+U", "program": "dft", "energy_above_hull_meV_per_atom": 47, "magnetic_order": "ferrimagnetic", "kind_of_order_is_decided_in_this_method": false}, "notes_on_the_results": {"notes": ["In this calculation it is an insulator. The moments on O2 (0.16 μB), O3 (0.12 μB) and F4 (0.12 μB) count as induced, and not as spins. Induced moments are by Hirshfeld's partitioning.", "All of one atom's couplings add up to: Fe1 +217, Fe2 +15.1, Fe3 +255, Fe4 +169 meV. In such a sum each counts as positive where it favours this order. The model fades them out between 7 and 14 Å, and each sum is of the faded ones, though the chief couplings are given whole. Couplings that aren't listed change these sums markedly. In the model, parallel spins lie 235 meV per spin above this order, with the structure held.", "Cooled in UppASD, the model ends in a spiral or canted state, 0.19 meV per spin below this order. That gain is 0.2% of the cooled state's energy. In that state the Fe2–Fe3 pairs at 2.92 Å that are parallel in this order have a mean cosine of +0.43, and the Fe2–Fe4 pairs at 3.53 Å that are opposed in this order have a mean cosine of −0.63.", "In a classical Monte Carlo (UppASD) the cooled state orders at 408 K, against 875 K in mean field. Since that state isn't the collinear order that was calculated, only the mean-field figure, which is nearly the same for both, is given as a value. In a ferrimagnet the Curie–Weiss temperature describes only the susceptibility far above the transition, and says little about the transition itself.", "The response is on a k-mesh of 162 points, with a smearing of 0.05 eV.", "With the same couplings, quantum spins that all had one S would have mean-field and Curie–Weiss temperatures (S + 1)/S times as large as these classical ones. But the model's moments differ in size, and if the real spins do too, no such factor holds.", "For Cr, Mn, Fe and Ni, r²SCAN's couplings are usually too strong (judging by Alaei et al., arXiv:2504.15764). Classical spins order too low, which partly hides that in the temperature.", "The remaining notes are on the crystal's structure and ground state.", "The magnetic order is undecided, since the lowest states are too close to rank with confidence.", "The gap depends on the order: in r²SCAN+U and on the same k-points, another state, with opposed spins and no net moment, has a gap that is 0.31 eV wider."]}, "run_times": {"this_property": ["r²SCAN single point (18 atoms, 72 k-points, spin-polarised, light settings): 76 s on 4 vCPUs (AMD EPYC).", "r²SCAN single point with exchange couplings (18 atoms, 162 k-points, spin-polarised): 4.2 min on 16 vCPUs (Intel Xeon).", "UppASD, classical Heisenberg Monte Carlo temperature scan with the model's ground state (6 spins and 1,054 couplings per cell, supercells of some thousands of spins): 10 min on 2 vCPUs (AMD EPYC).", "Together these used 93 vCPU-minutes."]}}